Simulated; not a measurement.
{"formula": "K4HCl3", "space_group": "Cmmm", "property": "effective masses", "method": {"name": "r²SCAN+rVV10 without spin–orbit coupling or phonons, as the bare bands' conductivity masses, averaged over each edge's carriers at 300 K", "program": "The DFT code and BoltzTraP2 26.3.1", "known_error": "We have no test on bands as narrow as its holes', whose masses depend strongly on the functional, and whose real carriers often hop as small polarons, while in our tests the electrons' masses of 12 semiconductors were 8% off HSE06's."}, "notes": ["A carrier's mass is the harmonic mean over directions.", "The distance to the next band is the least at one k-point, among the states within 0.1 eV of the edge.", "Values are capped at 50 mₑ. A heavier mass is only rough, and the interpolation's noise can make it far too light.", "Coordinates of k are in the reciprocal axes of the conventional cell.", "The remaining notes are on the crystal's structure and ground state.", "The gap in r²SCAN+rVV10 is typically 20 to 30% too narrow, by our tests."], "structure": {"cell": {"a": 8.683, "b": 12.26, "c": 4.333}, "sites": [["K", "4g", 0.2624, 0, 0], ["K", "4j", 0, 0.2572, 0.5], ["H", "2c", 0.5, 0, 0.5], ["Cl", "2d", 0, 0, 0.5], ["Cl", "4e", 0.25, 0.25, 0]], "relaxed_in": "r²SCAN+rVV10", "starting_structure": "a calculated one from the Alexandria database"}, "values": {"electron_mass_mₑ": 0.94, "electron_masses_by_direction_mₑ": {"along c": 0.68, "along a": 0.95, "along b": 1.5}, "electron_density_of_states_mass_mₑ": 1.5, "effective_density_of_conduction_states_at_300_K_per_cm3": 4.5e+19, "conduction_bottom_at": "zone-boundary point k = (0.5, 0.5, 0)", "distance_to_the_next_conduction_band_eV": 0.63, "hole_mass_mₑ": 7.3, "hole_masses_by_direction_mₑ": {"along c": 2.5, "along b": "over 50", "along a": "over 50"}, "hole_density_of_states_mass_mₑ": 11, "effective_density_of_valence_states_at_300_K_per_cm3": 8.6e+20, "valence_top_at": "zone-boundary point k = (0, 0, 0.5)", "distance_to_the_next_valence_band_eV": 2.04}, "ground_state": {"method": "r²SCAN+rVV10", "program": "dft", "energy_above_hull_meV_per_atom": 15, "magnetic_order": "none"}, "notes_on_the_results": {"notes": ["Holes, whose edge lies at the zone-boundary point k = (0, 0, 0.5): 2.55 mₑ along c, 83 along b and 210 along a, with a harmonic mean of 7.32. Their density-of-states mass, with all bands and valleys, is 10.6 mₑ. At the edge's own wavevector, the next band lies 2.26 eV lower. Among the states within 0.1 eV of the edge, that vertical distance falls to about 2.04 eV."]}, "run_times": {"this_property": ["r²SCAN+rVV10 single point with band energies (8 atoms, 54 k-points, bands at 48 k-points): 9 s on 4 vCPUs (Intel Xeon).", "r²SCAN+rVV10 single point with band energies, 4 runs (8 atoms, 54 k-points): from 6 s (bands at 173 k-points) to 11 s (bands at 320 k-points) on 16 vCPUs (Intel Xeon), summing to 35 s.", "BoltzTraP2, band interpolation and Boltzmann transport (8 atoms, 3 bands, 410 irreducible k-points): 4 s on 4 vCPUs (Intel Xeon).", "Together these used 10 vCPU-minutes."]}}